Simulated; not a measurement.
{"formula": "RbC4N5", "space_group": "P2_1/c", "property": "lattice thermal conductivity", "of": {"temperature_K": 600}, "method": {"name": "the phonons' Boltzmann equation with three-phonon, four-phonon and isotope scattering, and wave-like tunnelling between branches, on forces from r²SCAN", "program": "The DFT code, phono3py 4.13 and FourPhonon 1.3, with our own scripts for the force constants", "known_error": "In our tests near 300 K, some in PBEsol, crystals that were too anharmonic for this method or had imaginary modes came out at 0.3 to 4 times the measured value."}, "notes": ["An element's sites are numbered in the order in which the structure lists them.", "Wavevectors q are in the reciprocal axes of the conventional cell.", "The remaining notes are on the crystal's structure and ground state.", "The gap in r²SCAN is typically 20 to 30% too narrow, by our tests."], "caution": "Some of these results are doubtful; see the notes after them.", "structure": {"cell": {"a": 9.424, "b": 10.64, "c": 7.069, "beta": 102.88}, "sites": [["Rb", "4e", 0.1806, 0.1486, 0.4316], ["C", "4e", 0.1922, 0.5445, 0.4852], ["C", "4e", 0.1938, 0.6764, 0.4755], ["C", "4e", 0.3075, 0.7396, 0.0478], ["C", "4e", 0.4516, 0.7367, 0.6467], ["N", "4e", 0.0765, 0.7458, 0.3923], ["N", "4e", 0.1169, 0.6346, 0.9139], ["N", "4e", 0.192, 0.064, 0.9955], ["N", "4e", 0.2548, 0.6224, 0.0066], ["N", "4e", 0.4297, 0.2182, 0.7711]], "relaxed_in": "r²SCAN", "starting_structure": "a measured one from the Crystallography Open Database"}, "values": {"conductivity_W_per_m_K": null}, "ground_state": {"method": "r²SCAN", "program": "dft", "energy_above_hull_meV_per_atom": 294, "magnetic_order": "none"}, "notes_on_the_results": {"notes": ["The conductivity isn't settled, since the calculation gives its phonons a mean width of 56.7% of their frequencies, counting none as over 100%, which is too wide for the method, whose limit is 8%. That width may be the method's error, since the crystal has stiff bonds, with phonons up to 2300 cm⁻¹, and where such bonds swing, as in a molecular ion, this method can overstate four-phonon scattering. Without four-phonon scattering, whose calculated rates are unsure once they are so high, the mean width would be 6.7%. The fitted force constants give no imaginary phonon.", "The solution itself came to 1.43 W/(m K), as a mean over directions. That and the figures below may be far off, and count as no values. In our tests, crystals that were too anharmonic mostly came out at 0.4 to 0.9 times their measured conductivities, but CuI at 4 times. The force constants were fitted to the forces in 70 randomly displaced supercells, with Born charges found by perturbation theory with r²SCAN.", "By direction, the solution came to 1.60 W/(m K) along a, 2.11 along b and 0.25 along c, and its principal values are 0.09, 2.10 and 2.11. The lowest lies 17° from c.", "The heat capacity is 1.87 MJ/(m³ K). In displacements as large as classical thermal motion's, the cubic forces are 19% of the harmonic ones. The strongest bonds set that figure, which says little of a loosely held atom. Over all the modes, most of which carry little heat, the phonons' widths are on average 56.7% of their frequencies, and would be 6.7% without four-phonon scattering. Four-phonon collisions make 57% of the scattering of those that carry the heat.", "Half of the heat is carried by phonons below 27 cm⁻¹, and nine tenths below 62, in a spectrum that reaches 2300 and whose widest gap runs from 1502 to 2289. Half is carried by free paths of over 2.1 nm, in modes that hold 0.29% of the heat capacity. Half is carried by phonons that are faster than 1.8 km/s, and half by those that live longer than 0.92 ps. These medians follow whichever modes still carry the heat, so more scattering can raise them. Those figures are of the mean over directions. In the worst one, half of the heat is carried by modes that hold 0.16% of the heat capacity, and the carriers' velocities have a median component that way of 0.98 km/s, and their lifetimes a median of 1.3 ps. In the best, those are 0.34%, 1.5 km/s and 0.47 ps.", "By frequency, 40% of the heat is carried below 20 cm⁻¹, and from there, in steps of 10 cm⁻¹, the shares are 15, 22, 7, 4, 3, 2 and 1%, with 4% above 90. By branch, counted from the lowest at each wavevector, the first 6 carry 16, 31, 30, 5, 2 and 1%, and the other 114 together 15%.", "These are the 8 modes with the largest shares of the heat on this mesh of 175 wavevectors, each with its number of equivalent wavevectors, its frequency, speed and lifetime, and their joint share: branch 3 at q = (0, 0, 1/7), ×2, 19 cm⁻¹, 3.7 km/s, 3.0 ps, 9.3%; branch 2 at q = (0, 1/5, 1/7), ×4, 19 cm⁻¹, 3.0 km/s, 1.9 ps, 6.2%; branch 3 at q = (0, 1/5, 1/7), ×4, 32 cm⁻¹, 3.6 km/s, 1.0 ps, 4.9%; branch 3 at q = (1/5, 0, 0), ×2, 30 cm⁻¹, 4.0 km/s, 1.1 ps, 4.0%; branch 2 at q = (1/5, 0, 0), ×2, 12 cm⁻¹, 1.6 km/s, 6.1 ps, 3.8%; branch 2 at q = (0, 0, 1/7), ×2, 12 cm⁻¹, 1.8 km/s, 3.7 ps, 2.6%; branch 3 at q = (0, 1/5, 0), ×2, 29 cm⁻¹, 3.8 km/s, 0.92 ps, 2.5%; branch 2 at q = (0, 2/5, 1/7), ×4, 25 cm⁻¹, 2.7 km/s, 0.91 ps, 2.0%. The modes nearest Γ also stand for the longer waves that the mesh misses, so their shares, and those of the lowest frequencies, depend on the mesh. The four-phonon rates are sampled at random, so the lifetime and share of a mode that is scattered mostly that way can be far off.", "It would be 10% higher without four-phonon scattering, the same with one isotope of each element, and the same by relaxation times. Tunnelling between modes gives 96% of it, or 1.4 W/(m K), which is left out of the shares of the heat above. In grains of 100 nm, whose walls scatter every phonon, it is 1.43 W/(m K), or 100% as much. That includes 1.4 W/(m K) of tunnelling, which was calculated again with the walls' scattering added to the modes' widths. Of the heat in those grains, tunnelling aside, half is carried below 28 cm⁻¹ and nine tenths below 64, and the lowest three branches carry 76%. With tunnelling, the conductivity within such a grain is 1.60 W/(m K) along a, 2.11 along b and 0.25 along c. Tunnelling isn't calculated again for the mean values without four-phonon scattering and with one isotope of each element, but is held at 1.4 W/(m K).", "By the fitted force constants, the lowest optical mode at Γ is 38 cm⁻¹, with 55% of its kinetic energy on Rb, 28% on N and 17% on C; and the lowest mode of the waves that double the cell, at q = (1/2, 0, 0), is 22 cm⁻¹, moving the atoms mostly along c, with 55% of its kinetic energy on Rb, 33% on N (12% on N1) and 11% on C. Under 40 cm⁻¹ the fit can be off by tens of cm⁻¹, and can hide a weak instability. A mode can be low because its atoms are heavy, so these shares needn't show which atom is held most loosely.", "At 600 K its phonons are strongly damped. Heat then also shifts their frequencies, which is left out, and can change the value by a third or more. The widths and the four-phonon share may be too high, and the conductivity too low, since the crystal has stiff bonds, with phonons up to 2300 cm⁻¹, and where such bonds swing, as in a molecular ion, this method can overstate four-phonon scattering.", "A separate calculation of its harmonic spectrum, by frozen waves, found no imaginary mode at its own wavevectors."]}, "run_times": {"this_property": ["Drawing of randomly displaced supercells: 6 s on 4 vCPUs (AMD EPYC).", "r²SCAN single point, 74 runs: from 6 s (160 atoms, 1 k-point) to 64 s (200 atoms, 4 k-points) on 16 vCPUs, summing to 27 min.", "r²SCAN DFPT permittivity and Born charges with their ground state (40 atoms, 20 k-points, further k-points of its own for the field's response): 58 s on 16 vCPUs (Intel Xeon).", "phono3py and FourPhonon, phonon Boltzmann transport with three-phonon scattering and randomly sampled four-phonon processes, after a fit of force constants to given forces (40 atoms, 175 three-phonon q-points): 19 min on 16 vCPUs (AMD EPYC).", "Together these used 12 vCPU-hours."]}}